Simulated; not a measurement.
{"formula": "InAlSe3", "space_group": "P6_1", "property": "Bader charges", "method": {"name": "r²SCAN+rVV10, with Bader's analysis of the density", "program": "our DFT code", "known_error": "In our tests on over 100 crystals, our DFT code's and VASP's mean charges of an element differed by 0.01 e in the median, and by about 0.3 e at most, in perchlorates, where our DFT code's match a calculation with all the electrons."}, "notes": ["Sites are numbered by element in the order of the structure's list, and are given only where an element's atoms differ by 0.05 e or more.", "A Bader charge is not an oxidation state: in a salt it's usually smaller, and in an alloy it also counts how the atoms share the space.", "Our own script averages the atoms' charges, and gives any maximum of the density on a bond between two like atoms of a non-metal or metalloid to those atoms.", "The remaining notes are on the crystal's structure and ground state.", "The gap in r²SCAN+rVV10 is typically 20 to 30% too narrow, by our tests."], "structure": {"cell": {"a": 7.008, "c": 18.724}, "sites": [["In", "6a", 0.0043, 0.3356, 0], ["Al", "6a", 0.0166, 0.3305, 0.6376], ["Se", "6a", 0.0129, 0.7193, 0.0093], ["Se", "6a", 0.0243, 0.6469, 0.3495], ["Se", "6a", 0.0455, 0.3678, 0.1519]], "relaxed_in": "r²SCAN+rVV10", "starting_structure": "a calculated one from the Materials Project"}, "values": {"mean_charges_e": {"In": 1.2, "Al": 2.22, "Se": -1.14}, "charges_of_unlike_sites_e": {"Se1": -1.27, "Se2": -1.09, "Se3": -1.07}, "mean_basin_volumes_Å3": {"In": 19.1, "Al": 6.2, "Se": 35.8}}, "ground_state": {"method": "r²SCAN+rVV10", "program": "our DFT code", "energy_above_hull_meV_per_atom": 0, "magnetic_order": "none"}, "run_times": {"this_property": ["Our DFT code, r²SCAN+rVV10 single point with Bader charges (30 atoms, 54 k-points): 39 s on 16 vCPUs (AMD EPYC)."]}}